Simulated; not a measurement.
{"formula": "La3NiSiS7", "space_group": "P1", "property": "band gap and magnetic moments under pressure", "method": {"name": "r²SCAN, from cells of slightly less and more volume with the shape and atoms relaxed, at 0 K", "program": "dft", "known_error": "In our tests of r²SCAN on nine mostly stiff crystals without moments, the gap's dE/d ln V was on average 1.0 eV from the measured one and its dE/dP 7 meV per GPa, though a soft crystal's error per GPa can be many times that, and those tests say nothing of a magnet's slopes."}, "notes": ["The remaining notes are on the crystal's structure and ground state.", "r²SCAN can choose the wrong magnetic order, or give one to a crystal that really has none."], "caution": "Some of these results are doubtful; see the notes after them.", "structure": {"cell": {"a": 5.832, "b": 10.36, "c": 10.36, "alpha": 60.12, "beta": 89.91, "gamma": 89.92}, "sites": [["La", "1a", 0, 0, 0], ["La", "1a", 0.0001, 0.485, 0.1128], ["La", "1a", 0.0032, 0.8904, 0.594], ["La", "1a", 0.5048, 0.2474, 0.4679], ["La", "1a", 0.5047, 0.3573, 0.8814], ["La", "1a", 0.5053, 0.7705, 0.3597], ["Ni", "1a", 0.0641, 0.1262, 0.2314], ["Ni", "1a", 0.4939, 0.125, 0.2377], ["Si", "1a", 0.4143, 0.7918, 0.9031], ["Si", "1a", 0.9209, 0.4582, 0.5702], ["S", "1a", 0.0179, 0.2064, 0.3947], ["S", "1a", 0.0189, 0.2886, 0.9895], ["S", "1a", 0.0199, 0.8812, 0.3219], ["S", "1a", 0.2768, 0.651, 0.8269], ["S", "1a", 0.2766, 0.7161, 0.1203], ["S", "1a", 0.2777, 0.009, 0.7623], ["S", "1a", 0.2806, 0.4581, 0.5694], ["S", "1a", 0.5136, 0.0416, 0.0755], ["S", "1a", 0.5144, 0.3709, 0.1523], ["S", "1a", 0.5154, 0.9626, 0.4824], ["S", "1a", 0.7749, 0.7916, 0.903], ["S", "1a", 0.7806, 0.5987, 0.6466], ["S", "1a", 0.7824, 0.2409, 0.71], ["S", "1a", 0.7825, 0.5345, 0.353]], "relaxed_in": "r²SCAN", "starting_structure": "a guess, made by putting other elements into another crystal's structure, and relaxing or resizing it with learned potentials"}, "values": {"gap_slope_with_pressure_meV_per_GPa": -12.5, "gap_slope_with_log_volume_eV": 0.82, "least_direct_gap_slope_with_log_volume_eV": 0.66, "log_moment_slope_with_log_volume": 0.4, "hydrostatic_bulk_modulus_GPa": 65.8}, "ground_state": {"method": "r²SCAN", "program": "dft", "energy_above_hull_meV_per_atom": 13, "band_gap_eV": 0.31, "magnetic_order": "antiferromagnetic"}, "notes_on_the_results": {"notes": ["With 1% less and more volume (steps of 0.01 in ln V), and the shape and atoms relaxed, in the same magnetic order, the pressure changes by +0.67 and −0.64 GPa, which is a bulk modulus of 65.8 GPa. Each 1% of volume changes a by 0.37%, b by 0.31% and c by 0.33%, and the angles too.", "The r²SCAN gap changes by −8 meV when squeezed and by +8 meV when stretched, so dE/d ln V is 0.82 eV and dE/dP is −12.5 meV per GPa.", "The least direct gap changes by −6 meV when squeezed and by +7 meV when stretched, so its dE/d ln V is 0.66 eV and its dE/dP is −10.1 meV per GPa.", "The integral of the spin density's size, which is 0.10 μB per atom, changes by −0.39% when squeezed and by +0.40% when stretched, so d ln m/d ln V is 0.40.", "A slope of under 1 eV in the volume is within the method's error, so even its sign is unsure.", "The remaining notes are on the crystal's structure and ground state.", "The crystal's relaxation began in space group P6_3 with 24 atoms in the primitive cell, and didn't keep that symmetry.", "Without a U, the gap in r²SCAN of a compound with moments on an open d shell can be several times too narrow."]}, "run_times": {"this_property": ["r²SCAN relaxation in a fixed cell, 11 runs (48 atoms, 48 k-points, spin-polarised): from 3.9 min (1 step) to 45 min (15 steps) on 16 vCPUs, summing to 3.8 h.", "r²SCAN single point with band energies, 3 runs (48 atoms, 48 k-points, bands at 70 k-points, spin-polarised): 5.9 to 6.9 min each on 16 vCPUs (AMD EPYC), summing to 19 min.", "Together these used 65 vCPU-hours."]}}